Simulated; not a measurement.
{"formula": "Fr4Ag6S5", "space_group": "P31m", "property": "electric field gradients and quadrupole couplings", "method": {"name": "r²SCAN+rVV10", "program": "dft", "known_error": "In our tests on 74 crystals, 83 quadrupole couplings of various elements lay typically 10% from the measured ones, and within 25% four times in five, though small ones can be far off."}, "notes": ["The gradients are for atoms at rest. Vzz is the tensor's principal value of largest size. A coupling is the size of eQVzz/h, for the isotope's tabulated quadrupole moment Q (Stone, IAEA, INDC(NDS)-0833, 2021). A site's number counts its element's sites in the structure's order.", "We haven't compared a gradient at Fr1 and Fr2 with measurement, so the known error doesn't cover it.", "The values leave out spin–orbit coupling.", "The remaining notes are on the crystal's structure and ground state.", "Nearly all the compounds of Fr from which the hull is built are copies of like elements' compounds, so a missing competing phase is likelier than usual.", "r²SCAN+rVV10 puts Cu's and Ag's filled d levels too high, so such a compound's gap is typically 0.6 to 1.1 eV too narrow, and can close."], "values": {"sites": {"Fr1": {"Vzz_1e21_V_per_m2": -9.32, "asymmetry": 0.0}, "Fr2": {"Vzz_1e21_V_per_m2": 21.9, "asymmetry": 0.17}, "Ag": {"Vzz_1e21_V_per_m2": -22.4, "asymmetry": 0.06}, "S1": {"Vzz_1e21_V_per_m2": 2.13, "asymmetry": 0.0, "Vzz_axis": "along c", "isotope": "33S", "quadrupole_coupling_size_MHz": 3.57, "highest_NQR_line_MHz": 1.79}, "S2": {"Vzz_1e21_V_per_m2": -8.68, "asymmetry": 0.51, "Vzz_axis": "at 89° to its shortest bond (to Ag)", "isotope": "33S", "quadrupole_coupling_size_MHz": 14.6, "highest_NQR_line_MHz": 7.6}}}, "structure": {"cell": {"a": 10.019, "c": 5.821}, "sites": [["Fr", "1a", 0, 0, 0], ["Fr", "3c", 0.3807, 0, 0.3756], ["Ag", "6d", 0.1693, 0.6986, 0.8432], ["S", "2b", "1/3", "2/3", 0.1016], ["S", "3c", 0.7291, 0, 0.5966]], "relaxed_in": "r²SCAN+rVV10", "starting_structure": "a guess, made by putting other elements into another crystal's structure, with its cell estimated from like compounds, by learned potentials and a fit to DFT's volumes"}, "ground_state": {"method": "r²SCAN+rVV10", "program": "dft", "energy_above_hull_meV_per_atom": 15, "magnetic_order": "none"}, "notes_on_the_results": {"notes": ["By Löwdin's projections, S1's p orbital along the axis of Vzz holds 1.63 electrons, and the two across it 1.68 each on average; S2's p orbital along the axis of Vzz holds 1.85 electrons, and the two across it 1.61 each on average. These counts move charge from anions to cations, so they compare only between sites with like neighbours, and to about 0.03 electron. In our tests such counts followed large changes of a gradient, but not always those of about 10%."]}, "run_times": {"this_property": ["r²SCAN+rVV10 single point with electric field gradients (15 atoms, 112 k-points): 45 s on 16 vCPUs (Intel Xeon).", "r²SCAN+rVV10 single point (15 atoms, 112 k-points): 53 s on 16 vCPUs (Intel Xeon).", "Together these used 26 vCPU-minutes."]}}